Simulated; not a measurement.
{"formula": "Ca2La3Sb3O14", "space_group": "R-3m", "property": "lattice thermal conductivity", "of": {"temperature_K": 600}, "method": {"name": "the phonons' Boltzmann equation with three-phonon, four-phonon and isotope scattering, and wave-like tunnelling between branches, on forces from r²SCAN", "program": "The DFT code, phono3py 4.13 and FourPhonon 1.3, with our own scripts for the force constants", "known_error": "In our test of r²SCAN near 300 K on 7 crystals with such strongly damped phonons, it was typically a factor of 1.4 from the measured value, and mostly too low."}, "notes": ["The crystal is taken as perfectly ordered, and any mixing of its elements on one kind of site, as in a solid solution, would usually lower the conductivity, and greatly if their masses differ widely.", "The conductivity is a mean over directions, for the perfect lattice as it is at 0 K, whether or not that survives to this temperature.", "The force constants were fitted to the forces in 64 randomly displaced supercells, with Born charges found by perturbation theory with r²SCAN.", "The strongest bonds set the cubic forces' share, which says little of a loosely held atom.", "The carriers' medians are weighted by the heat that each mode carries, and that of the free path needn't be the product of the other two. These medians follow whichever modes still carry the heat, so more scattering can raise them.", "Branches are counted from the lowest at each wavevector.", "The phonons' mesh has 225 wavevectors, and a listed mode's share of the heat is that of all its equivalent wavevectors together. The modes nearest Γ also stand for the longer waves that the mesh misses, so their shares, and those of the lowest frequencies, depend on the mesh. The four-phonon rates are sampled at random, so the lifetime and share of a mode that is scattered mostly that way can be far off.", "Tunnelling between branches is in the conductivity, and is left out of the shares of the heat and of the medians.", "An element's sites are numbered in the order in which the structure lists them.", "Wavevectors q are in the reciprocal axes of the conventional cell.", "The values leave out spin–orbit coupling.", "The remaining notes are on the crystal's structure and ground state.", "The gap in r²SCAN is typically 20 to 30% too narrow, by our tests."], "caution": "Some of these results are doubtful; see the notes after them.", "values": {"conductivity_W_per_m_K": 1.8, "conductivity_by_axis_W_per_m_K": {"a": 1.8, "b": 1.8, "c": 1.8}, "isotopically_pure_conductivity_W_per_m_K": 1.8, "conductivity_in_100_nm_grains_W_per_m_K": 1.6, "conductivity_by_axis_within_one_100_nm_grain_W_per_m_K": {"a": 1.7, "b": 1.7, "c": 1.5}, "frequency_below_which_heat_is_carried_in_100_nm_grains_cm-1": {"50%": 75, "90%": 353}, "percent_of_heat_by_the_lowest_three_branches_in_100_nm_grains": 43, "lattice_thermal_diffusivity_mm2_per_s": 0.65, "isochoric_heat_capacity_MJ_per_m3_K": 2.79, "heat_carriers": {"median_free_path_nm": 9.6, "median_speed_km_per_s": 3.4, "median_lifetime_ps": 2.7, "percent_of_heat_capacity_that_carries_half_the_heat": 0.42}, "frequency_below_which_heat_is_carried_cm-1": {"50%": 74, "90%": 313}, "percent_of_heat_by_frequency_cm-1": {"0 to 100": 70, "100 to 200": 13, "200 to 300": 7, "300 to 400": 4, "400 to 500": 1, "500 to 600": 1, "over 600": 4}, "percent_of_heat_by_branch": {"1": 25, "2": 21, "3": 4, "4": 4, "5": 12, "6": 5, "7 to 66": 28}, "modes_that_carry_the_most_heat": [{"branch": 1, "at": "q = (1/5, 0, 0)", "equivalent_wavevectors": 6, "frequency_cm-1": 37, "speed_km_per_s": 3.5, "lifetime_ps": 14, "percent_of_heat": 11.3}, {"branch": 5, "at": "q = (0, 1/5, 1/3)", "equivalent_wavevectors": 6, "frequency_cm-1": 75, "speed_km_per_s": 5.8, "lifetime_ps": 3.7, "percent_of_heat": 6.6}, {"branch": 2, "at": "q = (1/5, 0, 0)", "equivalent_wavevectors": 6, "frequency_cm-1": 38, "speed_km_per_s": 3.5, "lifetime_ps": 7.4, "percent_of_heat": 6.0}, {"branch": 1, "at": "q = (0, 0, 1/3)", "equivalent_wavevectors": 2, "frequency_cm-1": 23, "speed_km_per_s": 3.8, "lifetime_ps": 34, "percent_of_heat": 5.8}, {"branch": 2, "at": "q = (0, 0, 1/3)", "equivalent_wavevectors": 2, "frequency_cm-1": 23, "speed_km_per_s": 3.8, "lifetime_ps": 34, "percent_of_heat": 5.8}, {"branch": 2, "at": "q = (0, 1/5, 1/3)", "equivalent_wavevectors": 6, "frequency_cm-1": 47, "speed_km_per_s": 3.6, "lifetime_ps": 4.5, "percent_of_heat": 3.2}, {"branch": 1, "at": "q = (1/5, 0, 1/3)", "equivalent_wavevectors": 6, "frequency_cm-1": 40, "speed_km_per_s": 3.1, "lifetime_ps": 5.0, "percent_of_heat": 2.5}, {"branch": 5, "at": "q = (1/5, 0, 0)", "equivalent_wavevectors": 6, "frequency_cm-1": 67, "speed_km_per_s": 6.3, "lifetime_ps": 0.85, "percent_of_heat": 2.2}], "heat_capacity_weighted_anharmonic_linewidth_percent_of_frequency": 7.0, "cubic_forces_at_classical_thermal_displacements_percent_of_harmonic": 21, "four_phonon_percent_of_heat_carrying_phonons_scattering": 23, "tunnelling_percent_of_conductivity": 37}, "structure": {"cell": {"a": 7.602, "c": 18.312}, "sites": [["Ca", "3a", 0, 0, 0], ["Ca", "3b", 0, 0, 0.5], ["La", "9d", 0.5, 0, 0.5], ["Sb", "9e", 0.5, 0, 0], ["O", "6c", 0, 0, 0.1214], ["O", "18h", 0.1328, 0.8672, 0.6814], ["O", "18h", 0.1532, 0.8468, 0.4393]], "relaxed_in": "r²SCAN", "starting_structure": "a guess, made by putting other elements into another crystal's structure, and relaxing or resizing it with learned potentials"}, "ground_state": {"method": "r²SCAN", "program": "dft", "energy_above_hull_meV_per_atom": 0, "magnetic_order": "none"}, "notes_on_the_results": {"notes": ["The conductivity would be 35% higher without four-phonon scattering, and unchanged in the relaxation-time approximation.", "Our own correction for the longest sound waves, which phono3py's mesh samples poorly, gives 10% of the conductivity.", "The grains' walls are taken to scatter every phonon. The conductivity in grains includes 0.66 W/(m K) of tunnelling, which was calculated again with the walls' scattering added to the modes' widths. The values by axis within one grain include tunnelling.", "Tunnelling isn't calculated again for the mean values without four-phonon scattering and with one isotope of each element, but is held at 0.66 W/(m K).", "By the fitted force constants, the lowest optical mode at Γ is 58 cm⁻¹, with 68% of its kinetic energy on La and 26% on Ca (26% on Ca1); and the lowest mode of the waves that double the cell, at q = (1/2, 0, 1/2), is 61 cm⁻¹, with 59% of its kinetic energy on La and 38% on Ca (38% on Ca1). A mode can be low because its atoms are heavy, so these shares needn't show which atom is held most loosely.", "At 600 K its phonons are strongly damped. Heat then also shifts their frequencies, which is left out, and can change the value by a third or more.", "A separate calculation of its harmonic spectrum, by frozen waves, found no imaginary mode at its own wavevectors."]}, "run_times": {"this_property": ["Drawing of randomly displaced supercells: 2 s on 4 vCPUs (AMD EPYC).", "r²SCAN single point, 44 runs: from 8 s (88 atoms, 4 k-points) to 30 s (110 atoms, 6 k-points) on 16 vCPUs (AMD EPYC), summing to 12 min.", "r²SCAN single point, 24 runs: from 17 s to 27 s (both of those: 88 atoms, 2 k-points) on 4 vCPUs (AMD EPYC), summing to 8.7 min.", "r²SCAN DFPT permittivity and Born charges with their ground state (22 atoms, 3×3×3 k-mesh, further k-points of its own for the field's response): 21 s on 16 vCPUs (AMD EPYC).", "phono3py and FourPhonon, phonon Boltzmann transport with three-phonon scattering and randomly sampled four-phonon processes, after a fit of force constants to given forces (22 atoms, 225 three-phonon q-points): 2.4 min on 16 vCPUs (AMD EPYC).", "Together these used 4.5 vCPU-hours."]}}